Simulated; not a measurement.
{"formula": "RbAmW2O8", "space_group": "C2/c", "property": "electric field gradients and quadrupole couplings", "method": {"name": "r²SCAN", "program": "dft", "known_error": "In our tests on 74 crystals, none a known magnet or with a U, 83 quadrupole couplings lay typically 10% from the measured ones, but small ones can be far off, and in four salts with nearly degenerate d orbitals Fe's Mössbauer splittings were mostly 1.6 to 3 times too large."}, "notes": ["The gradients are for atoms at rest. Vzz is the tensor's principal value of largest size. A coupling is the size of eQVzz/h, for the isotope's tabulated quadrupole moment Q (Stone, IAEA, INDC(NDS)-0833, 2021). A site's number counts its element's sites in the structure's order.", "Spin–orbit coupling is left out, which can move the gradients at and beside Am and W. In our tests it moved some heavy elements' by next to nothing, and Bi's in Bi₂Se₃ by over half.", "We haven't compared a gradient at W with measurement, so the known error doesn't cover it.", "The gradients are those of the magnetic state, whose order, uneven filling of the orbitals or slight distortion can give a site a gradient or an asymmetry that the structure's symmetry forbids. Where it makes a site's atoms differ, the largest is given. An NQR line leaves out the hyperfine field of that order, which would split it.", "The remaining notes are on the crystal's structure and ground state.", "Nearly all the compounds of Am from which the hull is built are copies of like elements' compounds, so a missing competing phase is likelier than usual.", "A partly filled 5f shell has several states in r²SCAN, and a calculation can end in one that is up to 0.1 eV per atom above the lowest, with another gap and another ranking of the magnetic orders. In our tests against measurement, r²SCAN bound trivalent americium too weakly, by about 0.8 eV for each Am atom, and tetravalent by 0.4. So it can make americium divalent where it really isn't.", "The ground state's moments on americium are the spins alone, without the orbital moments that spin–orbit coupling brings. In trivalent americium, the usual kind, the orbital moment cancels the spin, so americium may really have no moment.", "r²SCAN puts the filled 5f levels of americium too high and the empty ones too low, so the real gap may be much wider than r²SCAN's, as it was by 1.5 to 2 eV in our tests of three dioxides.", "The ground state's two gaps alone don't show whether spin–orbit coupling has inverted the bands.", "With spin–orbit coupling a gap in r²SCAN is usually too narrow, unless the bands are inverted, so it needn't be nearer the real one than the gap without.", "r²SCAN can choose the wrong magnetic order, or give one to a crystal that really has none."], "structure": {"cell": {"a": 10.808, "b": 10.658, "c": 7.632, "beta": 130.5}, "sites": [["Rb", "4e", 0, 0.1985, 0.25], ["Am", "4e", 0, 0.7731, 0.25], ["W", "8f", 0.1933, 0.4984, 0.7304], ["O", "8f", 0.0237, 0.3944, 0.9724], ["O", "8f", 0.131, 0.0766, 0.6931], ["O", "8f", 0.1872, 0.4314, 0.4363], ["O", "8f", 0.2287, 0.1565, 0.1377]], "relaxed_in": "r²SCAN", "starting_structure": "a guess, made by putting other elements into another crystal's structure, with its cell estimated from like compounds, by learned potentials and a fit to DFT's volumes"}, "values": {"sites": {"Rb": {"Vzz_1e21_V_per_m2": 1.72, "asymmetry": 0.63, "Vzz_axis": "at 71° to its shortest bond (to O)", "isotope": "87Rb", "quadrupole_coupling_size_MHz": 5.54, "highest_NQR_line_MHz": 2.94}, "Am": {"Vzz_1e21_V_per_m2": null}, "W": {"Vzz_1e21_V_per_m2": 29.6, "asymmetry": 0.67}, "O1": {"Vzz_1e21_V_per_m2": -2.72, "asymmetry": 0.62, "isotope": "17O", "quadrupole_coupling_size_MHz": 1.69, "highest_NQR_line_MHz": 0.475}, "O2": {"Vzz_1e21_V_per_m2": -2.06, "asymmetry": 0.34, "isotope": "17O", "quadrupole_coupling_size_MHz": 1.27, "highest_NQR_line_MHz": 0.374}, "O3": {"Vzz_1e21_V_per_m2": 2.8, "asymmetry": 0.28, "isotope": "17O", "quadrupole_coupling_size_MHz": 1.73, "highest_NQR_line_MHz": 0.512}, "O4": {"Vzz_1e21_V_per_m2": -2.9, "asymmetry": 0.68, "isotope": "17O", "quadrupole_coupling_size_MHz": 1.8, "highest_NQR_line_MHz": 0.501}}}, "ground_state": {"method": "r²SCAN", "program": "dft", "energy_above_hull_meV_per_atom": 0, "magnetic_order": "antiferromagnetic"}, "notes_on_the_results": {"notes": ["In 10²¹ V/m², Vzz comes out as +16.6 (asymmetry 0.57) at Am. That isn't given as a value, since the f shell may be partly filled, and this calculation can't be relied on for which of its orbitals are filled."]}, "run_times": {"this_property": ["r²SCAN single point with electric field gradients (24 atoms, 128 k-points, spin-polarised): 2.0 min on 16 vCPUs (Intel Xeon)."]}}